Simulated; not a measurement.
{"formula": "Cu(BF4)2", "space_group": "C2/m", "property": "electric field gradients and quadrupole couplings", "method": {"name": "r²SCAN+U+rVV10 (U = 3 eV on Cu)", "program": "dft", "known_error": "In our tests on 74 crystals, none a known magnet or with a U, 83 quadrupole couplings lay typically 10% from the measured ones, but small ones can be far off, and in four salts with nearly degenerate d orbitals Fe's Mössbauer splittings were mostly 1.6 to 3 times too large."}, "notes": ["The gradients are for atoms at rest. Vzz is the tensor's principal value of largest size. A coupling is the size of eQVzz/h, for the isotope's tabulated quadrupole moment Q (Stone, IAEA, INDC(NDS)-0833, 2021). A site's number counts its element's sites in the structure's order.", "The gradients are those of the magnetic state, whose order, uneven filling of the orbitals or slight distortion can give a site a gradient or an asymmetry that the structure's symmetry forbids. Where it makes a site's atoms differ, the largest is given. An NQR line leaves out the hyperfine field of that order, which would split it.", "The remaining notes are on the crystal's structure and ground state.", "In our tests on five chlorides and bromides, the gap in r²SCAN with a U was up to 1.5 eV too narrow. We have tested no fluoride, whose gap may be several eV too narrow.", "r²SCAN+U+rVV10 can choose the wrong magnetic order, or give one to a crystal that really has none."], "caution": "The crystal's structure or ground state is in some doubt; see the notes after the results.", "structure": {"cell": {"a": 9.395, "b": 5.882, "c": 4.593, "beta": 103.74}, "sites": [["Cu", "2a", 0, 0, 0], ["B", "4i", 0.1966, 0, 0.6627], ["F", "4i", 0.1615, 0, 0.3352], ["F", "4i", 0.343, 0, 0.7599], ["F", "8j", 0.1264, 0.189, 0.7567]], "relaxed_in": "r²SCAN+U+rVV10 (U = 3 eV on Cu)", "starting_structure": "a calculated one from the Alexandria database"}, "values": {"sites": {"Cu": {"Vzz_1e21_V_per_m2": 27.3, "asymmetry": 0.43, "Vzz_axis": "towards a neighbouring F", "isotope": "63Cu", "quadrupole_coupling_size_MHz": 145, "highest_NQR_line_MHz": 74.6}, "B": {"Vzz_1e21_V_per_m2": -0.89, "asymmetry": 0.74, "isotope": "11B", "quadrupole_coupling_size_MHz": 0.875, "highest_NQR_line_MHz": 0.476}, "F1": {"Vzz_1e21_V_per_m2": 17.7, "asymmetry": 0.22}, "F2": {"Vzz_1e21_V_per_m2": 15.0, "asymmetry": 0.06}, "F3": {"Vzz_1e21_V_per_m2": 13.2, "asymmetry": 0.5}}}, "ground_state": {"method": "r²SCAN+U+rVV10", "program": "dft", "energy_above_hull_meV_per_atom": 35, "magnetic_order": "antiferromagnetic", "kind_of_order_is_decided_in_this_method": false}, "notes_on_the_results": {"notes": ["By Löwdin's projections, Cu's d orbitals hold 9.12 electrons, and dxy + dx²−y² − (dxz + dyz)/2 − dz² is +0.79, with z along the axis of Vzz. These counts move charge from anions to cations, so they compare only between sites with like neighbours, and to about 0.03 electron. A positive imbalance makes Vzz more positive, but uneven p orbitals, which aren't counted, often outweigh it.", "The remaining notes are on the crystal's structure and ground state.", "The magnetic order is undecided, since the lowest states are too close to rank with confidence.", "The gap depends on the order: in r²SCAN+U+rVV10 and on the same k-points, another state, with a net moment of 1.0 μB per formula unit, has a gap that is 0.10 eV narrower.", "The electrons with a U may settle in several states, and this is the lowest that a search found in this cell."]}, "run_times": {"this_property": ["r²SCAN+U+rVV10 single point with electric field gradients (22 atoms, 192 k-points, spin-polarised): 36 s on 16 vCPUs (AMD EPYC).", "r²SCAN+U+rVV10 single point (22 atoms, 192 k-points, spin-polarised): 47 s on 16 vCPUs (AMD EPYC).", "Together these used 22 vCPU-minutes."]}}